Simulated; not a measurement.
{"formula": "La4Pt9Al24", "space_group": "P-1", "property": "electric field gradients and quadrupole couplings", "method": {"name": "r²SCAN", "program": "dft", "known_error": "These runs use's own PAW data, which differ from the ground state's."}, "notes": ["The gradients are for atoms at rest. Vzz is the tensor's principal value of largest size. A coupling is the size of eQVzz/h, for the isotope's tabulated quadrupole moment Q (Stone, IAEA, INDC(NDS)-0833, 2021). A site's number counts its element's sites in the structure's order.", "Spin–orbit coupling is left out, which can move the gradients at and beside Pt. In our tests it moved some heavy elements' by next to nothing, and Bi's in Bi₂Se₃ by over half."], "caution": "Some of these results are doubtful; see the notes after them.", "structure": {"cell": {"a": 7.576, "b": 7.577, "c": 13.345, "alpha": 79.09, "beta": 84.57, "gamma": 60.16}, "sites": [["La", "2i", 0.0015, 0.7317, 0.8077], ["La", "2i", 0.3324, 0.0626, 0.8076], ["Pt", "1a", 0, 0, 0], ["Pt", "2i", 0.0056, 0.1159, 0.6357], ["Pt", "2i", 0.3293, 0.3292, 0.0001], ["Pt", "2i", 0.3279, 0.4545, 0.6353], ["Pt", "2i", 0.3328, 0.2064, 0.3643], ["Al", "2i", -0.0003, 0.8146, 0.5574], ["Al", "2i", 0.0031, 0.649, 0.0527], ["Al", "2i", 0.0086, 0.5538, 0.3369], ["Al", "2i", 0.1347, 0.8035, 0.1855], ["Al", "2i", 0.3336, 0.1472, 0.5574], ["Al", "2i", 0.3326, 0.52, 0.4411], ["Al", "2i", 0.3336, 0.9792, 0.0526], ["Al", "2i", 0.3341, 0.8782, 0.3369], ["Al", "2i", 0.3361, 0.4022, 0.1841], ["Al", "2i", 0.3353, 0.6785, 0.9587], ["Al", "2i", 0.3427, 0.7698, 0.6618], ["Al", "2i", 0.4631, 0.3974, 0.8159]], "relaxed_in": "r²SCAN", "starting_structure": "a guess, made by putting other elements into another crystal's structure, and relaxing or resizing it with learned potentials"}, "values": {"sites": {"La1": {"Vzz_1e21_V_per_m2": -0.82, "asymmetry": 0.44, "isotope": "139La", "quadrupole_coupling_size_MHz": 4.1, "highest_NQR_line_MHz": 0.86}, "La2": {"Vzz_1e21_V_per_m2": -0.81, "asymmetry": 0.43, "isotope": "139La", "quadrupole_coupling_size_MHz": 4.01, "highest_NQR_line_MHz": 0.844}, "Pt1": {"Vzz_1e21_V_per_m2": 5.65, "asymmetry": 0.07, "Vzz_axis": "towards a neighbouring Al"}, "Pt2": {"Vzz_1e21_V_per_m2": -4.21, "asymmetry": 0.92, "Vzz_axis": "towards a neighbouring Al"}, "Pt3": {"Vzz_1e21_V_per_m2": 4.73, "asymmetry": 0.19, "Vzz_axis": "at 77° to its shortest bond (to Al)"}, "Pt4": {"Vzz_1e21_V_per_m2": -5.36, "asymmetry": 0.72, "Vzz_axis": "towards a neighbouring Al"}, "Pt5": {"Vzz_1e21_V_per_m2": 4.04, "asymmetry": 0.88, "Vzz_axis": "along b (towards a neighbouring Al)"}, "Al1": {"Vzz_1e21_V_per_m2": -1.77, "asymmetry": 0.08, "isotope": "27Al", "quadrupole_coupling_size_MHz": 6.27, "highest_NQR_line_MHz": 1.88}, "Al2": {"Vzz_1e21_V_per_m2": 1.67, "asymmetry": 0.04, "isotope": "27Al", "quadrupole_coupling_size_MHz": 5.93, "highest_NQR_line_MHz": 1.78}, "Al3": {"Vzz_1e21_V_per_m2": 4.67, "asymmetry": 0.11, "isotope": "27Al", "quadrupole_coupling_size_MHz": 16.6, "highest_NQR_line_MHz": 4.96}, "Al4": {"Vzz_1e21_V_per_m2": 1.85, "asymmetry": 0.71, "isotope": "27Al", "quadrupole_coupling_size_MHz": 6.56, "highest_NQR_line_MHz": 1.82}, "Al5": {"Vzz_1e21_V_per_m2": -1.77, "asymmetry": 0.02, "isotope": "27Al", "quadrupole_coupling_size_MHz": 6.28, "highest_NQR_line_MHz": 1.88}, "Al6": {"Vzz_1e21_V_per_m2": -1.1, "asymmetry": 0.08, "isotope": "27Al", "quadrupole_coupling_size_MHz": 3.89, "highest_NQR_line_MHz": 1.17}, "Al7": {"Vzz_1e21_V_per_m2": 1.69, "asymmetry": 0.04, "isotope": "27Al", "quadrupole_coupling_size_MHz": 6.01, "highest_NQR_line_MHz": 1.8}, "Al8": {"Vzz_1e21_V_per_m2": 4.68, "asymmetry": 0.12, "isotope": "27Al", "quadrupole_coupling_size_MHz": 16.6, "highest_NQR_line_MHz": 4.96}, "Al9": {"Vzz_1e21_V_per_m2": 1.88, "asymmetry": 0.62, "isotope": "27Al", "quadrupole_coupling_size_MHz": 6.68, "highest_NQR_line_MHz": 1.88}, "Al10": {"Vzz_1e21_V_per_m2": 3.25, "asymmetry": 0.01, "isotope": "27Al", "quadrupole_coupling_size_MHz": 11.5, "highest_NQR_line_MHz": 3.46}, "Al11": {"Vzz_1e21_V_per_m2": 4.6, "asymmetry": 0.13, "isotope": "27Al", "quadrupole_coupling_size_MHz": 16.3, "highest_NQR_line_MHz": 4.88}, "Al12": {"Vzz_1e21_V_per_m2": 1.88, "asymmetry": 0.64, "isotope": "27Al", "quadrupole_coupling_size_MHz": 6.68, "highest_NQR_line_MHz": 1.88}}}, "ground_state": {"method": "r²SCAN", "program": "dft", "energy_above_hull_meV_per_atom": 0, "magnetic_order": "none"}, "notes_on_the_results": {"notes": ["At Pt1, a coarser mesh of k-points changes the gradient by 8%.", "At Pt2, a coarser mesh of k-points changes the gradient by 21%.", "At Pt3, a coarser mesh of k-points changes the gradient by 8%.", "At Pt4, a coarser mesh of k-points changes the gradient by 15%.", "At Pt5, a coarser mesh of k-points changes the gradient by 24%.", "By Löwdin's projections in the DFT code, Pt1's d orbitals hold 8.95 electrons, and dxy + dx²−y² − (dxz + dyz)/2 − dz² is 0.00, with z along the axis of Vzz; Pt3's d orbitals hold 8.94 electrons, and dxy + dx²−y² − (dxz + dyz)/2 − dz² is 0.00, with z along the axis of Vzz; Pt4's d orbitals hold 8.97 electrons, and dxy + dx²−y² − (dxz + dyz)/2 − dz² is −0.01, with z along the axis of Vzz. These counts move charge from anions to cations, so they compare only between sites with like neighbours, and to about 0.03 electron. A positive imbalance makes Vzz more positive, but uneven p orbitals, which aren't counted, often outweigh it.", "The gradient at Pt1, Pt2, Pt3, Pt4 and Pt5 is what is left of large parts that cancel.", "At La1, La2, Al1, Al2, Al3, Al4, Al5, Al6, Al7, Al8, Al9, Al10, Al11 and Al12, a coarser mesh of k-points may change the gradient by up to a quarter, or by 0.04 × 10²¹ V/m² where it is small.", "We haven't compared a gradient at Pt1, Pt2, Pt3, Pt4 and Pt5 with measurement, so the known error doesn't cover it.", "Where the asymmetry is near 1, Vzz's sign and axis say little."]}, "run_times": {"this_property": ["r²SCAN single point with electric field gradients (37 atoms, 168 k-points): 52 s on 16 vCPUs (Intel Xeon).", "r²SCAN single point with electric field gradients on a coarser k-mesh as a check (37 atoms, 108 k-points): 80 s on 16 vCPUs (Intel Xeon).", "r²SCAN single point (37 atoms, 168 k-points): 84 s on 16 vCPUs (AMD EPYC).", "Together these used 58 vCPU-minutes."]}}